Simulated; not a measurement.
{"formula": "CaLa2HfO6", "space_group": "P2_1/c", "property": "phonon spectrum", "method": {"name": "harmonic phonons by finite displacements in r²SCAN", "program": "The DFT code for the forces and phonopy 4.13 for the interpolation, with our own scripts for the force constants and sums", "known_error": "In our tests of r²SCAN on insulators without moments, the highest optical frequency at Γ, without any longitudinal shift, was typically 1.3% from the measured one (91 crystals) and the entropy at 298 K 1.2% (62), with nine in ten within about 6 and 4%, but one soft polar mode was 30% too low."}, "notes": ["The force constants are from frozen waves at 8 distinct wavevectors, on a superlattice that is at least 11 Å across.", "The LO–TO splitting is from Born charges and ε∞ found by perturbation theory with r²SCAN.", "The sums over the modes are given whether or not the crystal survives to each temperature, and leave out anharmonicity and thermal expansion.", "An instability between the calculated wavevectors could be missed, as could a weak one to a uniform strain.", "The Debye temperature is that of a Debye spectrum with the same mean frequency, and can lie far from the usual one, which rests on the sound waves.", "The dispersion's lines are in the reciprocal axes of the conventional cell, and run from Γ up to the wave that doubles the primitive cell. A point with * is interpolated, which is least sure for the lowest branches, and can make a real mode imaginary. At ζ = 0 the longitudinal modes have their shift for that direction.", "Wavevectors q are in the reciprocal axes of the conventional cell.", "The values leave out spin–orbit coupling.", "The remaining notes are on the crystal's structure and ground state.", "The gap in r²SCAN is typically 20 to 30% too narrow, by our tests."], "values": {"has_imaginary_modes": false, "highest_frequency_cm-1": 675, "optical_frequencies_at_gamma_cm-1": [70, 89, 93, 95, 95, 101, 108, 112, 124, 124, 133, 137, 138, 148, 150, 174, 185, 204, 213, 216, 221, 234, 237, 242, 243, 251, 267, 277, 280, 288, 288, 299, 312, 313, 320, 335, 353, 356, 374, 394, 399, 406, 426, 433, 454, 455, 474, 480, 480, 484, 504, 511, 514, 525, 571, 668, 671], "frequencies_at_zone_boundary_cm-1": {"q = (1/2, 1/2, 1/2)": [49, 49, 68, 68, 86, 86, 95, 95, 101, 101, 122, 122, 132, 132, 144, 144, 151, 151, 172, 172, 202, 202, 213, 213, 222, 222, 247, 247, 278, 278, 285, 285, 292, 292, 311, 311, 339, 339, 344, 344, 356, 356, 386, 386, 429, 429, 455, 455, 460, 460, 488, 488, 521, 521, 522, 522, 583, 583, 672, 672], "q = (0, 0, 1/2)": [58, 58, 62, 62, 70, 70, 94, 94, 107, 107, 122, 122, 127, 127, 143, 143, 160, 160, 184, 184, 203, 203, 220, 220, 236, 236, 248, 248, 269, 269, 277, 277, 283, 283, 307, 307, 328, 328, 346, 346, 384, 384, 396, 396, 441, 441, 451, 451, 474, 474, 481, 481, 504, 504, 517, 517, 581, 581, 670, 670], "q = (0, 1/2, 1/2)": [60, 60, 65, 65, 75, 75, 94, 94, 100, 100, 118, 118, 138, 138, 154, 154, 163, 163, 175, 175, 202, 202, 216, 216, 235, 235, 254, 254, 265, 265, 285, 285, 291, 291, 295, 295, 341, 341, 342, 342, 369, 369, 388, 388, 433, 433, 455, 455, 464, 464, 496, 496, 500, 500, 532, 532, 587, 587, 673, 673], "q = (0, 1/2, 0)": [64, 64, 73, 73, 82, 82, 95, 95, 107, 107, 117, 117, 122, 122, 143, 143, 162, 162, 180, 180, 209, 209, 209, 209, 235, 235, 260, 260, 268, 268, 282, 282, 290, 290, 305, 305, 333, 333, 338, 338, 376, 376, 382, 382, 440, 440, 452, 452, 464, 464, 492, 492, 499, 499, 529, 529, 593, 593, 672, 672], "q = (1/2, 0, 0)": [65, 73, 74, 74, 77, 82, 87, 91, 95, 97, 104, 124, 128, 138, 142, 148, 154, 161, 165, 168, 199, 211, 224, 228, 229, 236, 238, 242, 243, 259, 268, 286, 290, 303, 304, 310, 325, 328, 351, 354, 354, 355, 380, 398, 425, 436, 463, 464, 466, 475, 491, 498, 504, 516, 523, 538, 575, 593, 674, 675], "q = (1/2, 0, 1/2)": [67, 67, 71, 71, 78, 78, 84, 84, 100, 100, 124, 124, 133, 133, 150, 150, 155, 155, 159, 159, 210, 210, 213, 213, 236, 236, 237, 237, 257, 257, 277, 277, 299, 299, 311, 311, 330, 330, 351, 351, 358, 358, 379, 379, 436, 436, 448, 448, 474, 474, 498, 498, 513, 513, 524, 524, 589, 589, 674, 674], "q = (1/2, 1/2, 0)": [73, 73, 77, 77, 82, 82, 88, 88, 103, 103, 113, 113, 133, 133, 142, 142, 157, 157, 164, 164, 200, 200, 216, 216, 229, 229, 250, 250, 277, 277, 283, 283, 292, 292, 308, 308, 335, 335, 350, 350, 361, 361, 379, 379, 432, 432, 447, 447, 474, 474, 486, 486, 511, 511, 526, 526, 583, 583, 673, 673]}, "dispersion_cm-1": {"(ζ, 0, 0)": {"ζ = 0": [0, 0, 0, 70, 91, 93, 95, 95, 101, 108, 112, 124, 125, 133, 137, 148, 150, 164, 174, 185, 204, 213, 217, 233, 234, 242, 243, 251, 254, 275, 278, 280, 287, 288, 299, 313, 320, 328, 353, 356, 374, 394, 399, 406, 426, 433, 451, 454, 465, 474, 480, 483, 484, 511, 514, 525, 571, 616, 668, 671], "ζ = 1/4*": [48, 54, 71, 73, 82, 84, 87, 95, 99, 108, 110, 121, 127, 137, 138, 148, 150, 155, 161, 182, 206, 210, 219, 227, 231, 239, 245, 247, 255, 257, 275, 284, 286, 298, 309, 313, 329, 330, 344, 345, 371, 374, 388, 389, 431, 437, 457, 461, 471, 472, 481, 492, 499, 514, 516, 527, 578, 603, 671, 673], "ζ = 1/2": [65, 73, 74, 74, 77, 82, 87, 91, 95, 97, 104, 124, 128, 138, 142, 148, 154, 161, 165, 168, 199, 211, 224, 228, 229, 236, 238, 242, 243, 259, 268, 286, 290, 303, 304, 310, 325, 328, 351, 354, 354, 355, 380, 398, 425, 436, 463, 464, 466, 475, 491, 498, 504, 516, 523, 538, 575, 593, 674, 675]}, "(0, ζ, 0)": {"ζ = 0": [0, 0, 0, 72, 89, 94, 95, 95, 101, 108, 112, 124, 125, 135, 137, 138, 150, 164, 174, 195, 204, 216, 219, 221, 234, 237, 242, 244, 267, 268, 277, 287, 287, 299, 307, 312, 320, 335, 336, 356, 374, 394, 399, 406, 411, 426, 433, 455, 466, 474, 480, 484, 504, 511, 513, 525, 571, 626, 668, 671], "ζ = 1/4*": [41, 46, 71, 74, 84, 86, 91, 100, 103, 107, 110, 114, 124, 132, 138, 144, 153, 158, 176, 191, 203, 212, 214, 223, 228, 236, 246, 259, 264, 277, 284, 286, 289, 290, 302, 311, 327, 330, 335, 347, 374, 386, 387, 397, 429, 437, 438, 455, 468, 470, 483, 486, 499, 503, 524, 531, 575, 614, 671, 671], "ζ = 1/2": [64, 64, 73, 73, 82, 82, 95, 95, 107, 107, 117, 117, 122, 122, 143, 143, 162, 162, 180, 180, 209, 209, 209, 209, 235, 235, 260, 260, 268, 268, 282, 282, 290, 290, 305, 305, 333, 333, 338, 338, 376, 376, 382, 382, 440, 440, 452, 452, 464, 464, 492, 492, 499, 499, 529, 529, 593, 593, 672, 672]}, "(0, 0, ζ)": {"ζ = 0": [0, 0, 0, 70, 90, 93, 95, 101, 108, 112, 122, 124, 125, 133, 138, 148, 150, 151, 174, 185, 204, 213, 218, 231, 234, 242, 243, 251, 255, 270, 277, 280, 287, 288, 299, 313, 317, 334, 353, 356, 374, 394, 399, 406, 424, 426, 433, 454, 474, 478, 480, 484, 501, 511, 514, 525, 571, 592, 668, 671], "ζ = 1/4*": [31, 33, 50, 69, 80, 85, 90, 100, 103, 111, 115, 125, 131, 138, 139, 142, 153, 157, 174, 192, 198, 213, 214, 227, 236, 238, 245, 253, 260, 271, 274, 276, 287, 292, 297, 314, 319, 333, 348, 352, 378, 389, 397, 400, 434, 436, 437, 455, 472, 477, 481, 482, 501, 511, 513, 523, 574, 589, 669, 671], "ζ = 1/2": [58, 58, 62, 62, 70, 70, 94, 94, 107, 107, 122, 122, 127, 127, 143, 143, 160, 160, 184, 184, 203, 203, 220, 220, 236, 236, 248, 248, 269, 269, 277, 277, 283, 283, 307, 307, 328, 328, 346, 346, 384, 384, 396, 396, 441, 441, 451, 451, 474, 474, 481, 481, 504, 504, 517, 517, 581, 581, 670, 670]}}, "density_of_states": {"bin_width_cm-1": 40, "percent_of_modes": [0, 8, 11, 10, 5, 9, 8, 9, 7, 6, 3, 7, 7, 3, 3, 0, 3]}, "mean_frequency_cm-1": 291, "mean_frequency_by_element_cm-1": {"Ca": 258, "La": 128, "Hf": 161, "O": 373}, "debye_temperature_of_the_mean_frequency_K": 559, "widest_gap_cm-1": 42, "branch_groups": [{"branches": 56, "range_cm-1": [0, 538], "kinetic_energy_percent": {"O": 57, "La": 21, "Ca": 11, "Hf": 11}}, {"branches": 2, "range_cm-1": [571, 626], "kinetic_energy_percent": {"O": 94}}, {"branches": 2, "range_cm-1": [668, 675], "kinetic_energy_percent": {"O": 98}}], "zero_point_energy_meV_per_atom": 54.2, "vibrational_free_energy_meV_per_atom": {"50 K": 54, "100 K": 52, "200 K": 40, "298 K": 19, "600 K": -82, "1000 K": -273}, "vibrational_entropy_J_per_K_mol_atoms": {"50 K": 2.0, "100 K": 6.8, "200 K": 16.2, "298 K": 23.8, "600 K": 39.4, "1000 K": 51.8}, "isochoric_heat_capacity_J_per_K_mol_atoms": {"50 K": 4.2, "100 K": 9.9, "200 K": 17.2, "298 K": 20.6, "600 K": 23.7, "1000 K": 24.5}, "isochoric_specific_heat_at_298_K_J_per_g_K": 0.348, "mean_on_site_force_constant_N_per_m": {"Ca": 172, "La": 182, "Hf": 368, "O": 153}, "rms_displacement_along_one_axis_at_298_K_Å": {"Ca": 0.072, "La": 0.078, "Hf": 0.061, "O": 0.095}, "rms_displacement_along_one_axis_at_0_K_Å": {"Ca": 0.043, "La": 0.035, "Hf": 0.028, "O": 0.06}, "rms_displacement_by_axis_at_298_K_Å": {"Ca": {"a": 0.073, "b": 0.07, "c": 0.07}, "La": {"a": 0.078, "b": 0.073, "c": 0.083}, "Hf": {"a": 0.061, "b": 0.061, "c": 0.063}, "O": {"a": 0.092, "b": 0.091, "c": 0.099}}}, "structure": {"cell": {"a": 5.784, "b": 6.003, "c": 10.135, "beta": 124.63}, "sites": [["Ca", "2a", 0, 0, 0], ["La", "4e", 0.2316, 0.0513, 0.7469], ["Hf", "2d", 0.5, 0, 0.5], ["O", "4e", 0.1504, 0.1834, 0.4423], ["O", "4e", 0.25, 0.7121, 0.4301], ["O", "4e", 0.3859, 0.0534, 0.2655]], "relaxed_in": "r²SCAN", "starting_structure": "a calculated one from the Open Quantum Materials Database"}, "ground_state": {"method": "r²SCAN", "program": "dft", "energy_above_hull_meV_per_atom": 0, "magnetic_order": "none"}, "notes_on_the_results": {"notes": ["The optical frequencies at Γ are without the shift of the longitudinal modes, which takes none above the highest.", "The zone's boundary is listed only where a wave doubles the cell. The softest mode there has 60% of its kinetic energy on La, 19% on O and 18% on Hf. O moves furthest."]}, "run_times": {"this_property": ["r²SCAN single point, 37 runs (20 atoms, 32 k-points): 13 to 32 s each on 4 vCPUs (AMD EPYC), summing to 15 min.", "r²SCAN single point, 109 runs (40 atoms, 16 k-points): 14 to 30 s each on 16 vCPUs (AMD EPYC), summing to 31 min.", "r²SCAN DFPT permittivity and Born charges with their ground state (20 atoms, 36 k-points, further k-points of its own for the field's response): 17 s on 16 vCPUs (AMD EPYC).", "phonopy, phonon spectrum and thermal properties from given force constants (20 atoms): 13 s on 4 vCPUs (Intel Xeon).", "phonopy, phonon density of states from given force constants (20 atoms): 4 s on 4 vCPUs (Intel Xeon).", "phonopy, phonon dispersion from given force constants (20 atoms): 3 s on 4 vCPUs (Intel Xeon).", "Together these used 9.3 vCPU-hours."]}}